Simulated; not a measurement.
{"formula": "Zn2Fe3RhO8", "space_group": "R-3m", "property": "infrared spectrum", "method": {"name": "r²SCAN+U (U = 2.5 eV on Fe), from the harmonic vibrations at Γ and the Born charges, with those charges from Berry phases, and with the electronic permittivity in HSE06", "program": "dft", "known_error": "In our tests of r²SCAN on 200 measured infrared and Raman lines of 41 crystals, half of the frequencies were within 1.6% and nine in ten within 7%, soft ones worst, but no intensity was compared with a measurement; none of those tests was on a magnet."}, "notes": ["In our tests HSE06's electronic permittivity was 5% below the measured one in MnO, and 7 to 25% below PBEsol+U's in four oxides.", "By symmetry, the optical modes are 4A1g + 5Eg, seen in Raman spectra alone; 6A2u + 8Eu, seen in infrared spectra alone; and 2A1u + A2g, seen in neither.", "Only a few kinds of bond are examined in naming a mode's motion, so it may also stretch others.", "The lines are at their harmonic, transverse frequencies. Stability away from Γ wasn't calculated. Intensities are areas, averaged over directions and for a mole of the formula as it's written. A relative one has the largest as 100, and is null where symmetry forbids the line. Brackets give the direction of the field that is absorbed. Only the main shares of the kinetic energy are given.", "The remaining notes are on the crystal's structure and ground state.", "In our tests on oxides, the gap in r²SCAN with a U missed measured ones by 0.5 eV on average, and was about as often too wide as too narrow.", "r²SCAN+U can choose the wrong magnetic order, or give one to a crystal that really has none."], "values": {"infrared_active_lines": 14, "strongest_line_cm-1": 356, "its_intensity_km_per_mol": 3203, "total_intensity_km_per_mol": 9764, "highest_polar_longitudinal_frequency_cm-1": 654, "lines": [{"frequency_cm-1": 130, "symmetry": "A1u", "relative_intensity": null, "raman_active": false, "kinetic_energy": "Fe 93%"}, {"frequency_cm-1": 143, "symmetry": "Eu (⊥ c)", "relative_intensity": 0, "raman_active": false, "kinetic_energy": "Fe 64%, Zn 21%"}, {"frequency_cm-1": 146, "symmetry": "A2u (∥ c)", "relative_intensity": 8, "raman_active": false, "kinetic_energy": "Zn 41%, Rh 38%, O 18%"}, {"frequency_cm-1": 156, "symmetry": "Eu (⊥ c)", "relative_intensity": 2, "raman_active": false, "kinetic_energy": "Fe 53%, Zn 21%"}, {"frequency_cm-1": 173, "symmetry": "Eg", "relative_intensity": null, "raman_active": true, "kinetic_energy": "Zn 95%"}, {"frequency_cm-1": 179, "symmetry": "A1g", "relative_intensity": null, "raman_active": true, "kinetic_energy": "Zn 93%"}, {"frequency_cm-1": 209, "symmetry": "Eu (⊥ c)", "relative_intensity": 15, "raman_active": false, "kinetic_energy": "Fe 45%, Rh 35%"}, {"frequency_cm-1": 286, "symmetry": "A2u (∥ c)", "relative_intensity": 8, "raman_active": false, "kinetic_energy": "Fe 55%, Zn 28%"}, {"frequency_cm-1": 299, "symmetry": "Eu (⊥ c)", "relative_intensity": 21, "raman_active": false, "kinetic_energy": "Fe 74%, Zn 19%"}, {"frequency_cm-1": 335, "symmetry": "Eg", "relative_intensity": null, "raman_active": true, "kinetic_energy": "O 100%", "motion": "stretches Fe–O"}, {"frequency_cm-1": 340, "symmetry": "A2g", "relative_intensity": null, "raman_active": false, "kinetic_energy": "O 100%", "motion": "stretches Fe–O"}, {"frequency_cm-1": 356, "symmetry": "Eu (⊥ c)", "relative_intensity": 100, "raman_active": false, "kinetic_energy": "O 78%, Fe 22%", "motion": "stretches Fe–O"}, {"frequency_cm-1": 380, "symmetry": "A2u (∥ c)", "relative_intensity": 14, "raman_active": false, "kinetic_energy": "Fe 86%"}, {"frequency_cm-1": 395, "symmetry": "A1u", "relative_intensity": null, "raman_active": false, "kinetic_energy": "O 93%", "motion": "stretches Fe–O"}, {"frequency_cm-1": 417, "symmetry": "Eg", "relative_intensity": null, "raman_active": true, "kinetic_energy": "O 98%", "motion": "stretches Fe–O"}, {"frequency_cm-1": 445, "symmetry": "Eu (⊥ c)", "relative_intensity": 24, "raman_active": false, "kinetic_energy": "O 84%", "motion": "stretches Fe–O"}, {"frequency_cm-1": 454, "symmetry": "A1g", "relative_intensity": null, "raman_active": true, "kinetic_energy": "O 94%", "motion": "stretches Zn–O and Fe–O"}, {"frequency_cm-1": 462, "symmetry": "A2u (∥ c)", "relative_intensity": 65, "raman_active": false, "kinetic_energy": "O 64%, Rh 26%"}, {"frequency_cm-1": 477, "symmetry": "Eu (⊥ c)", "relative_intensity": 4, "raman_active": false, "kinetic_energy": "O 96%", "motion": "stretches Fe–O"}, {"frequency_cm-1": 504, "symmetry": "Eg", "relative_intensity": null, "raman_active": true, "kinetic_energy": "O 99%"}, {"frequency_cm-1": 535, "symmetry": "A2u (∥ c)", "relative_intensity": 7, "raman_active": false, "kinetic_energy": "O 82%", "motion": "stretches Zn–O and Fe–O"}, {"frequency_cm-1": 567, "symmetry": "Eg", "relative_intensity": null, "raman_active": true, "kinetic_energy": "O 99%", "motion": "stretches Fe–O and Zn–O"}, {"frequency_cm-1": 570, "symmetry": "Eu (⊥ c)", "relative_intensity": 35, "raman_active": false, "kinetic_energy": "O 84%", "motion": "stretches Zn–O and Fe–O"}, {"frequency_cm-1": 576, "symmetry": "A1g", "relative_intensity": null, "raman_active": true, "kinetic_energy": "O 99%"}, {"frequency_cm-1": 636, "symmetry": "A2u (∥ c)", "relative_intensity": 0, "raman_active": false, "kinetic_energy": "O 95%", "motion": "stretches Fe–O and Zn–O"}, {"frequency_cm-1": 655, "symmetry": "A1g", "relative_intensity": null, "raman_active": true, "kinetic_energy": "O 100%", "motion": "stretches Zn–O and Fe–O"}]}, "structure": {"cell": {"a": 5.986, "c": 14.63}, "sites": [["Zn", "6c", 0, 0, 0.373], ["Fe", "9d", 0.5, 0, 0.5], ["Rh", "3a", 0, 0, 0], ["O", "6c", 0, 0, 0.2395], ["O", "18h", 0.155, 0.845, 0.0874]], "relaxed_in": "r²SCAN+U (U = 2.5 eV on Fe)", "starting_structure": "a guess, made by putting other elements into another crystal's structure, and relaxing or resizing it with learned potentials"}, "ground_state": {"method": "r²SCAN+U", "program": "dft", "energy_above_hull_meV_per_atom": 0, "magnetic_order": "antiferromagnetic"}, "notes_on_the_results": {"notes": ["The Born charges, as means over directions and each element's atoms, are 2.38 for Zn, 3.63 for Fe, 1.56 for Rh and −2.15 for O. A line's dipole needn't follow from the mean Born charges, since their principal values run from 2.54 to 5.37 for Fe and from 1.36 to 1.98 for Rh."]}, "run_times": {"this_property": ["r²SCAN+U finite-difference Γ-point phonons with their ground state (28 atoms, 108 k-points, spin-polarised): 13 min on 16 vCPUs (AMD EPYC).", "r²SCAN+U single point with Berry-phase polarisation, 12 runs (28 atoms, 7×7×7 k-mesh, spin-polarised): 30 s to 3.0 min each on 16 vCPUs, summing to 22 min.", "HSE06 single point (28 atoms, 32 k-points, spin-polarised): 1.7 min on 16 vCPUs (AMD EPYC).", "HSE06 DFPT permittivity and Born charges with their ground state (28 atoms, 32 k-points, further k-points of its own for the field's response, spin-polarised): 11 min on 32 vCPUs (AMD EPYC).", "Together these used 16 vCPU-hours."]}}